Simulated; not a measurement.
{"formula": "V2MoAl", "space_group": "P4/mmm", "property": "relaxed structure and formation energy", "method": {"name": "r²SCAN", "program": "dft", "known_error": "On magnetic metals in our tests, it missed measured formation enthalpies by 0.08 eV per atom and volumes by 2% on average. Its competing phases and elements may have used any of our builds. Put on one zero, their energies agreed within 0.13 meV per atom in nine of ten, but about one magnetic run in fifty ended in another state."}, "notes": ["A learned potential took the relaxation's first steps, and DFT finished it. No distortion of lower symmetry was looked for, except any that an order of spins or orbitals brings, so the crystal may be unstable against one.", "The hull is built from a list of measured and predicted phases of these elements, in the same method. Most of those were relaxed by a learned potential and then loosely by DFT, which in a few left the potential's cell as it was.", "In our tests the cohesive energies of 22 transition metals missed by 0.4 eV per atom on average, and a compound carries its elements' errors in proportion.", "The states at the Fermi level are averaged over about 0.1 eV.", "The formation energy is relative to bcc V, bcc Mo and fcc Al.", "r²SCAN can give a metal moments that are too large, or that the real one lacks, and can choose the wrong order."], "structure": {"cell": {"a": 4.23, "c": 3.214}, "sites": [["V", "2e", 0, 0.5, 0.5], ["Mo", "1a", 0, 0, 0], ["Al", "1c", 0.5, 0.5, 0]], "relaxed_in": "r²SCAN", "before_relaxation": {"source": "a calculated one from the Alexandria database", "space_group": "P4/mmm", "cell": {"a": 4.202, "c": 3.262}, "sites": [["V", "2e", 0, 0.5, 0.5], ["Mo", "1a", 0, 0, 0], ["Al", "1c", 0.5, 0.5, 0]]}}, "values": {"formation_energy_eV_per_atom": -0.222, "energy_above_hull_meV_per_atom": 54, "cohesive_energy_eV_per_atom": 4.86, "band_gap_eV": 0.0, "states_at_fermi_level_per_eV_per_atom": 0.7, "unenhanced_sommerfeld_coefficient_mJ_per_K2_per_mol_of_atoms": 1.64, "density_g_per_cm3": 6.49, "volume_Å3_per_atom": 14.38, "magnetic_order": "antiferromagnetic", "kind_of_order_is_decided_in_this_method": true, "net_moment_μB_per_formula_unit": 0.0, "dimensions_of_bonding": 3, "is_polar": false, "nearest_neighbours_Å": {"V–Al": 2.66, "V–Mo": 2.66}, "neighbours": {"V": "4 Mo at 2.66 Å, 4 Al at 2.66 Å and 6 V (4 at 2.99 and 2 at 3.21 Å)", "Mo": "8 V at 2.66 Å, 4 Al at 2.99 Å and 2 Mo at 3.21 Å", "Al": "8 V at 2.66 Å and 4 Mo at 2.99 Å"}, "shortest_distances_of_other_pairs_Å": {"Al–Al": 3.21}, "lowest_mixture_of_other_formulas": [{"formula": "V3Al", "space_group": "Fm-3m", "share_of_atoms": 0.6, "formation_energy_eV_per_atom": -0.278, "structure_is_from": "our own calculations"}, {"formula": "VMo5Al2", "space_group": "P-4m2", "share_of_atoms": 0.4, "formation_energy_eV_per_atom": -0.274, "structure_is_from": "OQMD"}], "energy_above_that_mixture_meV_per_atom": 54}, "notes_on_the_results": {"notes": ["Another structure of this formula, one from OQMD in space group Ama2, lies 9 meV per atom below the crystal. That structure has a formation energy of −0.231 eV per atom and 14.2 Å³ per atom, and is listed with 8 atoms in its primitive cell. On its own mesh of k-points, that structure's gap is zero in r²SCAN."]}, "run_times": {"relaxation_and_ground_state": ["The learned potential PET-OMat, first guess at the structure, which DFT may not use (4 atoms): 6 s on 4 vCPUs (Intel Xeon).", "r²SCAN single point, 10 runs: from 5 s (4 atoms, 768 k-points, light settings) to 22 s (4 atoms, 768 k-points, spin-polarised, light settings) on 4 vCPUs (Intel Xeon), summing to 2.1 min.", "r²SCAN single point, 2 runs (8 atoms, spin-polarised): 7 s (384 k-points, light settings) and 13 s (1,792 k-points) on 16 vCPUs (Intel Xeon).", "r²SCAN relaxation, 2 runs (4 atoms, 686 k-points, spin-polarised): 14 s (5 steps) and 23 s (7 steps) on 4 vCPUs (Intel Xeon).", "r²SCAN relaxation, 4 runs (spin-polarised, 5 steps): from 7 s (4 atoms, 3,630 k-points) to 28 s (4 atoms, 3,584 k-points) on 16 vCPUs, summing to 56 s.", "r²SCAN single point with band energies (8 atoms, 1,792 k-points, bands at 186 k-points, spin-polarised): 10 s on 16 vCPUs (AMD EPYC).", "Together these used 34 vCPU-minutes."]}}